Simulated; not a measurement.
{"formula": "RbSr(CO3)F", "space_group": "P-6m2", "property": "elastic stiffness", "method": {"name": "r²SCAN, from the stresses under strains of about 1% with the atoms relaxed, at 0 K", "program": "dft", "known_error": "In our tests of r²SCAN on semiconductors and insulators without moments, the bulk modulus was typically 6% from the measured one (167 crystals), and the shear modulus 4%, mostly too high (57)."}, "notes": ["The constants are the independent ones, in Voigt's notation, with x along a and y in the plane of a and b.", "The first three moduli are a polycrystal's, as Hill's means of Reuss's and Voigt's bounds, and they give the sound speeds and the Debye temperature. The hydrostatic bulk modulus is a single crystal's, in the limit of zero pressure. The minimum conductivity is Cahill's estimate of what vibrations alone would carry in the same solid fully disordered, at high temperature, and isn't the crystal's.", "An elastically stable crystal can still have unstable vibrations.", "The remaining notes are on the crystal's structure and ground state.", "The gap in r²SCAN is typically 20 to 30% too narrow, by our tests."], "values": {"bulk_modulus_GPa": 49.5, "shear_modulus_GPa": 24.6, "young_modulus_GPa": 63.3, "poisson_ratio": 0.29, "elastically_stable": true, "elastic_constants_GPa": {"C11": 91.7, "C12": 34.2, "C13": 23.4, "C33": 100, "C44": 16.7}, "density_g_per_cm3": 3.6, "hydrostatic_bulk_modulus_GPa": 49.5, "bulk_modulus_bounds_GPa": [49.5, 49.5], "shear_modulus_bounds_GPa": [23.2, 25.9], "universal_anisotropy_index": 0.58, "bulk_over_shear_modulus": 2.02, "young_moduli_along_x_y_z_GPa": [76.7, 76.7, 91.6], "linear_compressibilities_along_x_y_z_per_TPa": [6.67, 6.67, 6.86], "longitudinal_sound_speed_km_per_s": 4.78, "transverse_sound_speed_km_per_s": 2.61, "mean_sound_speed_km_per_s": 2.91, "debye_temperature_K": 340, "minimum_lattice_thermal_conductivity_W_per_m_K": 0.86}, "structure": {"cell": {"a": 5.291, "c": 4.794}, "sites": [["Rb", "1a", 0, 0, 0], ["Sr", "1d", "1/3", "2/3", 0.5], ["C", "1f", "2/3", "1/3", 0.5], ["O", "3k", 0.8073, 0.1927, 0.5], ["F", "1c", "1/3", "2/3", 0]], "relaxed_in": "r²SCAN", "starting_structure": "a measured one from the Crystallography Open Database"}, "ground_state": {"method": "r²SCAN", "program": "dft", "energy_above_hull_meV_per_atom": 0, "magnetic_order": "none"}, "run_times": {"this_property": ["r²SCAN relaxation in a fixed cell for the elastic constants, 3 runs (7 atoms, 6×6×6 k-mesh): from 12 s (2 steps) to 13 s (3 steps) on 4 vCPUs (AMD EPYC), summing to 37 s.", "r²SCAN relaxation in a fixed cell for the elastic constants, 2 runs (7 atoms, 6×6×6 k-mesh): 12 s (4 steps) and 14 s (5 steps) on 16 vCPUs (AMD EPYC).", "Together these used 9.4 vCPU-minutes."]}}